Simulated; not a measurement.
{"formula": "Mg3MoN4", "space_group": "C2/m", "property": "quasiparticle band gap", "method": {"name": "G₀W₀ from r²SCAN, without phonons or spin–orbit coupling, but for the values that name the coupling", "program": "dft", "known_error": "In our tests on nine chalcogenides, nitrides and silicides of early transition metals, G₀W₀ from r²SCAN missed the measured gap by 0.15 eV on average, and was usually too wide."}, "notes": ["For the gap with spin–orbit coupling, each band edge is moved as the coupling moves it in r²SCAN.", "Excitons absorb light below this gap: by some tens of meV in a covalent semiconductor, by up to several tenths of an eV in an oxide, and by 1 to 4 eV where molecular ions or separate groups, such as NO₂⁻ or VO₄³⁻, hold them.", "The DFT code gives the quasiparticle levels, and our own scripts extrapolate them in plane waves and k-points and interpolate them onto a denser mesh of k-points.", "Coordinates of k are in the reciprocal axes of the conventional cell."], "caution": "The crystal's structure or ground state is in some doubt; see the notes after the results.", "values": {"band_gap_eV": 3.14, "gap_type": "indirect", "valence_top_at": "Γ", "conduction_bottom_at": "zone-boundary point k = (1, 0, 0)", "least_direct_gap_eV": 3.61, "least_direct_gap_at": "near k = (0.06, 0, 0.14)", "numerical_error_eV": 0.06, "quasiparticle_weight_at_valence_top": 0.75, "quasiparticle_weight_at_conduction_bottom": 0.78, "gap_between_the_same_states_in_r²SCAN_eV": 2.04, "gap_between_the_same_states_with_bare_exchange_eV": 9.7, "band_gap_with_spin_orbit_eV": 3.14, "least_direct_gap_with_spin_orbit_eV": 3.61}, "structure": {"cell": {"a": 9.08, "b": 7.12, "c": 6.028, "beta": 90.48}, "sites": [["Mg", "4i", 0.1138, 0, 0.3238], ["Mg", "8j", 0.1175, 0.2678, 0.8317], ["Mo", "4i", 0.3316, 0, 0.6696], ["N", "4i", 0.1247, 0, 0.682], ["N", "4i", 0.3568, 0, 0.3663], ["N", "8j", 0.1234, 0.2755, 0.18]], "relaxed_in": "r²SCAN", "starting_structure": "a calculated one from the Materials Project"}, "ground_state": {"method": "r²SCAN", "program": "dft", "energy_above_hull_meV_per_atom": 30, "band_gap_eV": 2.04, "magnetic_order": "none"}, "notes_on_the_results": {"notes": ["On 32 k-points, with the screening and the empty bands cut off at 100 eV, G₀W₀'s gap is an unconverged 2.98 eV. Extrapolating the mesh, from 16 and 32 points, changes that by 0.00 eV. Extrapolating the basis, by runs with harder PAW files and cutoffs of up to 260 eV on a coarser mesh, and by a remainder that is fitted to higher cutoffs in small cells, changes it by +0.16 eV. The numerical error is about ±0.06 eV, mostly from the basis.", "Spin–orbit coupling changes r²SCAN's gap by under 0.02 eV.", "The remaining notes are on the crystal's structure and ground state.", "The crystal lies 30 meV per atom above another structure of this formula, one from the Materials Project in space group Pmn2_1."]}, "run_times": {"this_property": ["G₀W₀@r²SCAN quasiparticle energies with their ground state, 4 runs (16 atoms): from 9 s (4 k-points, 506 bands, 100 eV screening cutoff) to 26 s (4 k-points, 1,002 bands, 165 eV screening cutoff) on 4 vCPUs (AMD EPYC), summing to 71 s.", "G₀W₀@r²SCAN quasiparticle energies with their ground state, 2 runs (16 atoms): 23 s (32 k-points, 506 bands, 100 eV screening cutoff) and 27 s (4 k-points, 1,919 bands, 260 eV screening cutoff) on 16 vCPUs (AMD EPYC).", "r²SCAN single point with band energies, 2 runs (16 atoms, 48 k-points): 6 s (bands at 1 k-point) and 7 s (bands at 11 k-points) on 4 vCPUs (AMD EPYC).", "r²SCAN+SOC single point with band energies (16 atoms, 48 k-points, with a search for the band edges over many further k-points): 13 s on 16 vCPUs (AMD EPYC).", "Together these used 22 vCPU-minutes."]}}